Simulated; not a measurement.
{"material": "amorphous Si₀.₉Ba₀.₁O₁.₆₃N₀.₁₈ on GaN", "family": "amorphous insulators on GaN and silicon carbide", "design": {"channel": "GaN", "host": "Si", "guest": "Ba", "share": 0.1, "nitrogen": 0.1}, "what": "one periodic stack of amorphous Si₀.₉Ba₀.₁O₁.₆₃N₀.₁₈ and GaN(0001), with two interfaces", "formula": "Ba4Ga120H18N128O77Si38", "method": "Quenched from the melt with the learned potential PET-MAD, and partly relaxed in r²SCAN with the channel's inner planes held. The barriers use this stack's line-up, HSE06 edges for the channel, and dielectric-dependent PBE0 edges for the vibrating glass. The channel is two mirrored halves, whose backs are capped with hydrogen and face each other across a gap.", "check_against_measurements": {"summary": "Barriers for holes were compared with 18 photoemission values from three groups, mostly of simple oxides on GaN. A change of insulator within one group's values was 0.63 eV off, against 1.03 eV for predicting no change, but among the metal oxides alone it was hardly better than predicting no change. Barriers for electrons failed the same check (1.6 eV off, no better than no change), and oxynitrides, the interface's own dipole and the other properties are unchecked.", "properties": {"barrier for holes": {"bar": "missed, with an error in a change of 0.63 eV, where 0.5 was allowed and predicting no change gives 1.03", "least_change_taken_as_resolved": "0.65 eV"}}, "failed": {"barrier for electrons": "an error in a change of 1.63 eV, against a bar of 0.50 and 1.60 for predicting no change"}}, "known_limit": "Against 12 measured cases on GaN and SiC, ten of this method's conduction edges were within about 0.8 eV, as often high as low. MgO's was about 3 eV too low, and that of an oxide of Al and Ti 1.5 eV too high. So a change in the barrier for electrons between insulators was no better than predicting none.", "caveats": ["By our own rule, a cell is partly crystallised if its cations' strongest Bragg peak is over half a perfect crystal's. Glassy ones have 0.15 to 0.4 of it, and some lie between.", "The hybrid's gaps of these glasses can miss those of real films by about 2 eV either way. Silica's is 9.9 eV against a measured 8.9 (Afanas'ev and Stesmans, 2000), and MgO's barriers on GaN are 2.3 eV for holes and 0.1 for electrons, against a measured 1.2 and 2.8 (Supardan and colleagues, 2019)."], "against_photoemission": "This very pair wasn't compared. In the check's SiO₂ on GaN, the barrier for holes is within 0.1 eV of the median of 2 series of measurements (whose values span 1.2 eV). Nitrogen moves the valence edge, and this design may miss by another amount.", "quench_ps": 13.8, "partly_crystallised": false, "strongest_bragg_peak_of_the_cations": 0.225, "barriers_ev": {"electrons": 3.835, "holes": 0.311}, "r2scan_gap_at_one_k_point_ev": 0.123, "largest_force_left_ev_angstrom": 0.175, "structure_from_learned_potential": {"lattice_angstrom": [[9.567, 5.524, 0.0], [-9.567, 5.524, 0.0], [0.0, 0.0, 47.776]], "sites_fractional": [["Ga", 0.0046, 0.4996, 0.5854], ["Ga", 0.1645, 0.8404, 0.5881], ["Ga", 0.0024, 0.0059, 0.5865], ["Ga", 0.1699, 0.3294, 0.5864], ["Ga", 0.3373, 0.6637, 0.5855], ["Ga", 0.3349, 0.1675, 0.5882], ["Ga", 0.4988, 0.4972, 0.5872], ["Ga", 0.6693, 0.8212, 0.5871], ["Ga", 0.5068, 0.9924, 0.5863], ["Ga", 0.6737, 0.3384, 0.5873], ["Ga", 0.8304, 0.6746, 0.5891], ["Ga", 0.8314, 0.1646, 0.5804], ["N", 0.1692, 0.6716, 0.5758], ["N", 0.3386, 0.998, 0.5758], ["N", 0.1703, 0.1666, 0.5723], ["N", 0.3327, 0.4956, 0.5729], ["N", 0.5051, 0.827, 0.5724], ["N", 0.503, 0.3304, 0.5749], ["N", 0.6634, 0.6587, 0.5714], ["N", 0.8297, 0.9957, 0.5744], ["N", 0.666, 0.1675, 0.5735], ["N", 0.8391, 0.5079, 0.5743], ["N", 0.9981, 0.8352, 0.5744], ["N", 0.0007, 0.3309, 0.573], ["Ga", 0.1675, 0.6682, 0.5332], ["Ga", 0.3338, 0.0001, 0.5335], ["Ga", 0.1676, 0.167, 0.5324], ["Ga", 0.3341, 0.4993, 0.5325], ["Ga", 0.5011, 0.8321, 0.5322], ["Ga", 0.5, 0.3331, 0.5335], ["Ga", 0.666, 0.6653, 0.5319], ["Ga", 0.8326, 0.9973, 0.5322], ["Ga", 0.665, 0.1672, 0.532], ["Ga", 0.8335, 0.5019, 0.5332], ["Ga", 0.9989, 0.8325, 0.5332], ["Ga", 0.0019, 0.3342, 0.5317], ["N", 0.0, 0.5, 0.5195], ["N", 0.1667, 0.8333, 0.5195], ["N", 0.0, 0.0, 0.5195], ["N", 0.1667, 0.3333, 0.5195], ["N", 0.3333, 0.6667, 0.5195], ["N", 0.3333, 0.1667, 0.5195], ["N", 0.5, 0.5, 0.5195], ["N", 0.6667, 0.8333, 0.5195], ["N", 0.5, 0.0, 0.5195], ["N", 0.6667, 0.3333, 0.5195], ["N", 0.8333, 0.6667, 0.5195], ["N", 0.8333, 0.1667, 0.5195], ["Ga", 0.0, 0.5, 0.4786], ["Ga", 0.1667, 0.8333, 0.4786], ["Ga", 0.0, 0.0, 0.4786], ["Ga", 0.1667, 0.3333, 0.4786], ["Ga", 0.3333, 0.6667, 0.4786], ["Ga", 0.3333, 0.1667, 0.4786], ["Ga", 0.5, 0.5, 0.4786], ["Ga", 0.6667, 0.8333, 0.4786], ["Ga", 0.5, 0.0, 0.4786], ["Ga", 0.6667, 0.3333, 0.4786], ["Ga", 0.8333, 0.6667, 0.4786], ["Ga", 0.8333, 0.1667, 0.4786], ["N", 0.1667, 0.6667, 0.4652], ["N", 0.3333, 1.0, 0.4652], ["N", 0.1667, 0.1667, 0.4652], ["N", 0.3333, 0.5, 0.4652], ["N", 0.5, 0.8333, 0.4652], ["N", 0.5, 0.3333, 0.4652], ["N", 0.6667, 0.6667, 0.4652], ["N", 0.8333, 1.0, 0.4652], ["N", 0.6667, 0.1667, 0.4652], ["N", 0.8333, 0.5, 0.4652], ["N", 0.0, 0.8333, 0.4652], ["N", 1.0, 0.3333, 0.4652], ["Ga", 0.1667, 0.6667, 0.4242], ["Ga", 0.3333, 1.0, 0.4242], ["Ga", 0.1667, 0.1667, 0.4242], ["Ga", 0.3333, 0.5, 0.4242], ["Ga", 0.5, 0.8333, 0.4242], ["Ga", 0.5, 0.3333, 0.4242], ["Ga", 0.6667, 0.6667, 0.4242], ["Ga", 0.8333, 1.0, 0.4242], ["Ga", 0.6667, 0.1667, 0.4242], ["Ga", 0.8333, 0.5, 0.4242], ["Ga", 0.0, 0.8333, 0.4242], ["Ga", 1.0, 0.3333, 0.4242], ["N", 0.0, 0.5, 0.4108], ["N", 0.1667, 0.8333, 0.4108], ["N", 0.0, 0.0, 0.4108], ["N", 0.1667, 0.3333, 0.4108], ["N", 0.3333, 0.6667, 0.4108], ["N", 0.3333, 0.1667, 0.4108], ["N", 0.5, 0.5, 0.4108], ["N", 0.6667, 0.8333, 0.4108], ["N", 0.5, 0.0, 0.4108], ["N", 0.6667, 0.3333, 0.4108], ["N", 0.8333, 0.6667, 0.4108], ["N", 0.8333, 0.1667, 0.4108], ["Ga", 0.0, 0.5, 0.3698], ["Ga", 0.1667, 0.8333, 0.3698], ["Ga", 0.0, 0.0, 0.3698], ["Ga", 0.1667, 0.3333, 0.3698], ["Ga", 0.3333, 0.6667, 0.3698], ["Ga", 0.3333, 0.1667, 0.3698], ["Ga", 0.5, 0.5, 0.3698], ["Ga", 0.6667, 0.8333, 0.3698], ["Ga", 0.5, 0.0, 0.3698], ["Ga", 0.6667, 0.3333, 0.3698], ["Ga", 0.8333, 0.6667, 0.3698], ["Ga", 0.8333, 0.1667, 0.3698], ["N", 0.1667, 0.6667, 0.3564], ["N", 0.3333, 1.0, 0.3564], ["N", 0.1667, 0.1667, 0.3564], ["N", 0.3333, 0.5, 0.3564], ["N", 0.5, 0.8333, 0.3564], ["N", 0.5, 0.3333, 0.3564], ["N", 0.6667, 0.6667, 0.3564], ["N", 0.8333, 1.0, 0.3564], ["N", 0.6667, 0.1667, 0.3564], ["N", 0.8333, 0.5, 0.3564], ["N", 0.0, 0.8333, 0.3564], ["N", 1.0, 0.3333, 0.3564], ["H", 0.3333, 1.0, 0.3351], ["H", 0.1667, 0.1667, 0.3351], ["H", 0.3333, 0.5, 0.3351], ["H", 0.5, 0.8333, 0.3351], ["H", 0.6667, 0.6667, 0.3351], ["H", 0.6667, 0.1667, 0.3351], ["H", 0.8333, 0.5, 0.3351], ["H", 0.0, 0.8333, 0.3351], ["H", 1.0, 0.3333, 0.3351], ["Ga", 0.0065, 0.5029, 0.0011], ["Ga", 0.1669, 0.8299, 0.9998], ["Ga", 0.9997, 0.9936, 0.9977], ["Ga", 0.1633, 0.3347, 0.9984], ["Ga", 0.3313, 0.666, 0.0004], ["Ga", 0.3391, 0.166, 0.9983], ["Ga", 0.5043, 0.5028, 0.0059], ["Ga", 0.6696, 0.8356, 0.0005], ["Ga", 0.4997, 0.9993, 0.0029], ["Ga", 0.6841, 0.3391, 0.9949], ["Ga", 0.8384, 0.6646, 0.9978], ["Ga", 0.8342, 0.1643, 0.0041], ["N", 0.1706, 0.6687, 0.0148], ["N", 0.3333, 0.0008, 0.0142], ["N", 0.1695, 0.1672, 0.0101], ["N", 0.3347, 0.4991, 0.0131], ["N", 0.5006, 0.8331, 0.0147], ["N", 0.509, 0.3353, 0.0102], ["N", 0.6729, 0.668, 0.013], ["N", 0.8379, 0.9971, 0.0142], ["N", 0.6645, 0.1692, 0.0134], ["N", 0.8355, 0.4993, 0.0137], ["N", 0.0005, 0.8303, 0.0129], ["N", 0.0013, 0.3342, 0.0148], ["Ga", 0.1671, 0.6674, 0.0548], ["Ga", 0.3326, 0.9994, 0.0546], ["Ga", 0.1665, 0.1663, 0.0529], ["Ga", 0.332, 0.5, 0.0547], ["Ga", 0.5, 0.8331, 0.0548], ["Ga", 0.502, 0.3316, 0.0537], ["Ga", 0.6699, 0.6686, 0.0546], ["Ga", 0.8344, 0.999, 0.0546], ["Ga", 0.666, 0.168, 0.0544], ["Ga", 0.8331, 0.4997, 0.0538], ["Ga", 0.9999, 0.8326, 0.0536], ["Ga", 0.0007, 0.3345, 0.0549], ["N", 0.0, 0.5, 0.0678], ["N", 0.1667, 0.8333, 0.0678], ["N", 0.0, 0.0, 0.0678], ["N", 0.1667, 0.3333, 0.0678], ["N", 0.3333, 0.6667, 0.0678], ["N", 0.3333, 0.1667, 0.0678], ["N", 0.5, 0.5, 0.0678], ["N", 0.6667, 0.8333, 0.0678], ["N", 0.5, 0.0, 0.0678], ["N", 0.6667, 0.3333, 0.0678], ["N", 0.8333, 0.6667, 0.0678], ["N", 0.8333, 0.1667, 0.0678], ["Ga", 0.0, 0.5, 0.1087], ["Ga", 0.1667, 0.8333, 0.1087], ["Ga", 0.0, 0.0, 0.1087], ["Ga", 0.1667, 0.3333, 0.1087], ["Ga", 0.3333, 0.6667, 0.1087], ["Ga", 0.3333, 0.1667, 0.1087], ["Ga", 0.5, 0.5, 0.1087], ["Ga", 0.6667, 0.8333, 0.1087], ["Ga", 0.5, 0.0, 0.1087], ["Ga", 0.6667, 0.3333, 0.1087], ["Ga", 0.8333, 0.6667, 0.1087], ["Ga", 0.8333, 0.1667, 0.1087], ["N", 0.1667, 0.6667, 0.1221], ["N", 0.3333, 1.0, 0.1221], ["N", 0.1667, 0.1667, 0.1221], ["N", 0.3333, 0.5, 0.1221], ["N", 0.5, 0.8333, 0.1221], ["N", 0.5, 0.3333, 0.1221], ["N", 0.6667, 0.6667, 0.1221], ["N", 0.8333, 1.0, 0.1221], ["N", 0.6667, 0.1667, 0.1221], ["N", 0.8333, 0.5, 0.1221], ["N", 0.0, 0.8333, 0.1221], ["N", 1.0, 0.3333, 0.1221], ["Ga", 0.1667, 0.6667, 0.1631], ["Ga", 0.3333, 1.0, 0.1631], ["Ga", 0.1667, 0.1667, 0.1631], ["Ga", 0.3333, 0.5, 0.1631], ["Ga", 0.5, 0.8333, 0.1631], ["Ga", 0.5, 0.3333, 0.1631], ["Ga", 0.6667, 0.6667, 0.1631], ["Ga", 0.8333, 1.0, 0.1631], ["Ga", 0.6667, 0.1667, 0.1631], ["Ga", 0.8333, 0.5, 0.1631], ["Ga", 0.0, 0.8333, 0.1631], ["Ga", 1.0, 0.3333, 0.1631], ["N", 0.0, 0.5, 0.1765], ["N", 0.1667, 0.8333, 0.1765], ["N", 0.0, 0.0, 0.1765], ["N", 0.1667, 0.3333, 0.1765], ["N", 0.3333, 0.6667, 0.1765], ["N", 0.3333, 0.1667, 0.1765], ["N", 0.5, 0.5, 0.1765], ["N", 0.6667, 0.8333, 0.1765], ["N", 0.5, 0.0, 0.1765], ["N", 0.6667, 0.3333, 0.1765], ["N", 0.8333, 0.6667, 0.1765], ["N", 0.8333, 0.1667, 0.1765], ["Ga", 0.0, 0.5, 0.2174], ["Ga", 0.1667, 0.8333, 0.2174], ["Ga", 0.0, 0.0, 0.2174], ["Ga", 0.1667, 0.3333, 0.2174], ["Ga", 0.3333, 0.6667, 0.2174], ["Ga", 0.3333, 0.1667, 0.2174], ["Ga", 0.5, 0.5, 0.2174], ["Ga", 0.6667, 0.8333, 0.2174], ["Ga", 0.5, 0.0, 0.2174], ["Ga", 0.6667, 0.3333, 0.2174], ["Ga", 0.8333, 0.6667, 0.2174], ["Ga", 0.8333, 0.1667, 0.2174], ["N", 0.1667, 0.6667, 0.2308], ["N", 0.3333, 1.0, 0.2308], ["N", 0.1667, 0.1667, 0.2308], ["N", 0.3333, 0.5, 0.2308], ["N", 0.5, 0.8333, 0.2308], ["N", 0.5, 0.3333, 0.2308], ["N", 0.6667, 0.6667, 0.2308], ["N", 0.8333, 1.0, 0.2308], ["N", 0.6667, 0.1667, 0.2308], ["N", 0.8333, 0.5, 0.2308], ["N", 0.0, 0.8333, 0.2308], ["N", 1.0, 0.3333, 0.2308], ["H", 0.3333, 1.0, 0.2522], ["H", 0.1667, 0.1667, 0.2522], ["H", 0.3333, 0.5, 0.2522], ["H", 0.5, 0.8333, 0.2522], ["H", 0.6667, 0.6667, 0.2522], ["H", 0.6667, 0.1667, 0.2522], ["H", 0.8333, 0.5, 0.2522], ["H", 0.0, 0.8333, 0.2522], ["H", 1.0, 0.3333, 0.2522], ["O", 0.1336, 0.8894, 0.6282], ["O", 0.4722, 0.022, 0.7706], ["N", 0.7525, 0.3602, 0.9543], ["O", 0.0599, 0.0353, 0.8477], ["O", 0.9529, 0.0942, 0.7015], ["O", 0.9199, 0.5067, 0.7917], ["Si", 0.8923, 0.5371, 0.9475], ["Si", 0.2868, 0.9314, 0.884], ["O", 0.134, 0.0473, 0.6718], ["O", 0.7563, 0.7466, 0.6205], ["O", 0.9263, 0.5369, 0.8606], ["O", 0.528, 0.5044, 0.8226], ["Si", 0.359, 0.4132, 0.8234], ["Si", 0.9773, 0.0219, 0.9316], ["O", 0.7322, 0.5568, 0.7684], ["O", 0.5293, 0.8422, 0.9198], ["O", 0.2471, 0.334, 0.7581], ["Si", 0.655, 0.4514, 0.7431], ["N", 0.8571, 0.2898, 0.8272], ["O", 0.9488, 0.6327, 0.6276], ["O", 0.7217, 0.5521, 0.6599], ["O", 0.3655, 0.6643, 0.6225], ["O", 0.5203, 0.5093, 0.6249], ["Si", 0.6722, 0.5309, 0.8363], ["O", 0.8569, 0.0517, 0.8104], ["O", 0.3681, 0.7347, 0.8355], ["O", 0.815, 0.8482, 0.8624], ["O", 0.3786, 0.1491, 0.9605], ["O", 0.4534, 0.8014, 0.6681], ["O", 0.298, 0.0557, 0.864], ["Si", 0.6786, 0.7275, 0.8779], ["Si", 0.2259, 0.1468, 0.8529], ["Si", 0.0406, 0.6237, 0.8854], ["Si", 0.3419, 0.3012, 0.7361], ["O", 0.9897, 0.7707, 0.7773], ["Si", 0.3049, 0.6692, 0.6521], ["O", 0.0065, 0.7559, 0.6791], ["O", 0.8276, 0.6302, 0.9597], ["Ba", 0.0589, 0.046, 0.785], ["O", 0.6322, 0.2973, 0.7503], ["O", 0.0244, 0.5551, 0.9647], ["Si", 0.5721, 0.9642, 0.6529], ["O", 0.8138, 0.1466, 0.967], ["Si", 0.6758, 0.8459, 0.93], ["O", 0.7353, 0.3549, 0.6237], ["O", 0.6781, 0.5893, 0.8673], ["Si", 0.6075, 0.8118, 0.6869], ["O", 0.1899, 0.8695, 0.9622], ["Si", 0.6473, 0.6245, 0.643], ["O", 0.0523, 0.3604, 0.782], ["N", 0.2881, 0.2436, 0.8244], ["Si", 0.8707, 0.6251, 0.7887], ["Si", 0.8758, 0.467, 0.6387], ["O", 0.3322, 0.9975, 0.9157], ["Si", 0.9398, 0.9987, 0.8714], ["N", 0.7125, 0.9698, 0.6693], ["Si", 0.2377, 0.587, 0.8472], ["O", 0.6892, 0.1358, 0.9182], ["O", 0.2581, 0.5937, 0.756], ["Si", 0.6031, 0.1664, 0.6936], ["O", 0.211, 0.4288, 0.9091], ["O", 0.5781, 0.9681, 0.6198], ["O", 0.0165, 0.0408, 0.6236], ["O", 0.6925, 0.7325, 0.9115], ["Ba", 0.0939, 0.7694, 0.7288], ["O", 0.2307, 0.2387, 0.8801], ["O", 0.1168, 0.5236, 0.8243], ["Si", 0.331, 0.9917, 0.9498], ["Si", 0.7961, 0.2372, 0.9435], ["O", 0.1516, 0.3938, 0.9636], ["Si", 0.4992, 0.8566, 0.8547], ["O", 0.2073, 0.5118, 0.665], ["O", 0.0955, 0.1829, 0.9343], ["O", 0.3179, 0.493, 0.8002], ["O", 0.3326, 0.6911, 0.9624], ["O", 0.6136, 0.3146, 0.6876], ["Si", 0.4747, 0.8202, 0.9522], ["O", 0.0059, 0.4446, 0.6264], ["O", 0.9731, 0.9463, 0.9603], ["Si", 0.8234, 0.1933, 0.8952], ["O", 0.1695, 0.5947, 0.8768], ["Si", 0.0679, 0.7537, 0.6502], ["O", 0.7598, 0.1875, 0.6988], ["O", 0.3024, 0.4761, 0.8542], ["O", 0.3015, 0.1546, 0.6256], ["O", 0.3605, 0.1765, 0.7514], ["O", 0.1297, 0.7953, 0.8834], ["Si", 0.7451, 0.4707, 0.6854], ["Ba", 0.5465, 0.2989, 0.9095], ["Si", 0.2188, 0.4537, 0.7718], ["O", 0.9488, 0.5755, 0.9143], ["O", 0.5349, 0.0761, 0.6651], ["N", 0.6205, 0.8158, 0.9634], ["O", 0.4648, 0.9657, 0.9612], ["Si", 0.3073, 0.4035, 0.8877], ["O", 0.4926, 0.0842, 0.718], ["Si", 0.8011, 0.1075, 0.8345], ["O", 0.6742, 0.3857, 0.8401], ["Si", 0.091, 0.3786, 0.6463], ["O", 0.7684, 0.5303, 0.7169], ["O", 0.4137, 0.9069, 0.8746], ["Si", 0.8511, 0.126, 0.6832], ["Si", 0.0996, 0.3319, 0.9329], ["O", 0.8186, 0.9928, 0.925], ["O", 0.6015, 0.6863, 0.669], ["O", 0.7604, 0.28, 0.8777], ["Si", 0.1065, 0.096, 0.7031], ["O", 0.0829, 0.9878, 0.7276], ["N", 0.9393, 0.2999, 0.9208], ["Si", 0.9828, 0.4144, 0.8052], ["O", 0.2047, 0.7347, 0.6516], ["O", 0.4597, 0.4575, 0.8975], ["Ba", 0.4986, 0.8106, 0.7685], ["O", 0.5914, 0.8078, 0.719], ["Si", 0.1506, 0.0496, 0.6388], ["Si", 0.8107, 0.3784, 0.8504], ["O", 0.8054, 0.6393, 0.8183], ["O", 0.5044, 0.4358, 0.7352], ["O", 0.8778, 0.4597, 0.6723], ["N", 0.868, 0.1112, 0.8697], ["O", 0.169, 0.3357, 0.6242], ["O", 0.6248, 0.9926, 0.8387], ["N", 0.2482, 0.2573, 0.7067], ["Si", 0.4882, 0.1404, 0.7502], ["O", 0.9576, 0.2492, 0.6612], ["O", 0.0073, 0.9792, 0.9006], ["O", 0.5553, 0.7588, 0.8684]]}, "structure_after_r2scan": {"lattice_angstrom": [[9.567, 5.524, 0.0], [-9.567, 5.524, 0.0], [0.0, 0.0, 47.776]], "sites_fractional": [["Ga", 0.0017, 0.4986, 0.5858], ["Ga", 0.1643, 0.8396, 0.589], ["Ga", 0.9997, 0.006, 0.5864], ["Ga", 0.1673, 0.3297, 0.5874], ["Ga", 0.3378, 0.6635, 0.5862], ["Ga", 0.3308, 0.1678, 0.5894], ["Ga", 0.4987, 0.4973, 0.5879], ["Ga", 0.6683, 0.8202, 0.5889], ["Ga", 0.5041, 0.993, 0.5862], ["Ga", 0.6697, 0.3386, 0.5876], ["Ga", 0.8306, 0.6743, 0.5893], ["Ga", 0.8301, 0.1632, 0.5814], ["N", 0.1683, 0.6702, 0.5757], ["N", 0.336, 0.9989, 0.5761], ["N", 0.1683, 0.1679, 0.5724], ["N", 0.332, 0.4947, 0.5733], ["N", 0.5048, 0.8274, 0.5729], ["N", 0.4993, 0.3293, 0.575], ["N", 0.6639, 0.6585, 0.5718], ["N", 0.8267, 0.9943, 0.574], ["N", 0.6656, 0.1687, 0.5737], ["N", 0.8376, 0.5071, 0.5742], ["N", 0.9976, 0.8352, 0.5746], ["N", 0.9987, 0.3307, 0.5731], ["Ga", 0.1675, 0.668, 0.5335], ["Ga", 0.3333, 0.0003, 0.5339], ["Ga", 0.1677, 0.1676, 0.5327], ["Ga", 0.3339, 0.4989, 0.533], ["Ga", 0.5014, 0.832, 0.5327], ["Ga", 0.4992, 0.3328, 0.5338], ["Ga", 0.666, 0.6653, 0.5324], ["Ga", 0.8319, 0.9971, 0.5324], ["Ga", 0.6653, 0.1675, 0.5324], ["Ga", 0.8335, 0.5019, 0.5333], ["Ga", 0.9988, 0.8324, 0.5334], ["Ga", 0.0016, 0.334, 0.5321], ["N", 0.0, 0.5, 0.5195], ["N", 0.1667, 0.8333, 0.5195], ["N", 0.0, 0.0, 0.5195], ["N", 0.1667, 0.3333, 0.5195], ["N", 0.3333, 0.6667, 0.5195], ["N", 0.3333, 0.1667, 0.5195], ["N", 0.5, 0.5, 0.5195], ["N", 0.6667, 0.8333, 0.5195], ["N", 0.5, 0.0, 0.5195], ["N", 0.6667, 0.3333, 0.5195], ["N", 0.8333, 0.6667, 0.5195], ["N", 0.8333, 0.1667, 0.5195], ["Ga", 0.0, 0.5, 0.4786], ["Ga", 0.1667, 0.8333, 0.4786], ["Ga", 0.0, 0.0, 0.4786], ["Ga", 0.1667, 0.3333, 0.4786], ["Ga", 0.3333, 0.6667, 0.4786], ["Ga", 0.3333, 0.1667, 0.4786], ["Ga", 0.5, 0.5, 0.4786], ["Ga", 0.6667, 0.8333, 0.4786], ["Ga", 0.5, 0.0, 0.4786], ["Ga", 0.6667, 0.3333, 0.4786], ["Ga", 0.8333, 0.6667, 0.4786], ["Ga", 0.8333, 0.1667, 0.4786], ["N", 0.1667, 0.6667, 0.4652], ["N", 0.3333, 1.0, 0.4652], ["N", 0.1667, 0.1667, 0.4652], ["N", 0.3333, 0.5, 0.4652], ["N", 0.5, 0.8333, 0.4652], ["N", 0.5, 0.3333, 0.4652], ["N", 0.6667, 0.6667, 0.4652], ["N", 0.8333, 1.0, 0.4652], ["N", 0.6667, 0.1667, 0.4652], ["N", 0.8333, 0.5, 0.4652], ["N", 0.0, 0.8333, 0.4652], ["N", 1.0, 0.3333, 0.4652], ["Ga", 0.1667, 0.6667, 0.4242], ["Ga", 0.3333, 1.0, 0.4242], ["Ga", 0.1667, 0.1667, 0.4242], ["Ga", 0.3333, 0.5, 0.4242], ["Ga", 0.5, 0.8333, 0.4242], ["Ga", 0.5, 0.3333, 0.4242], ["Ga", 0.6667, 0.6667, 0.4242], ["Ga", 0.8333, 1.0, 0.4242], ["Ga", 0.6667, 0.1667, 0.4242], ["Ga", 0.8333, 0.5, 0.4242], ["Ga", 0.0, 0.8333, 0.4242], ["Ga", 1.0, 0.3333, 0.4242], ["N", 0.0, 0.5, 0.4108], ["N", 0.1667, 0.8333, 0.4108], ["N", 0.0, 0.0, 0.4108], ["N", 0.1667, 0.3333, 0.4108], ["N", 0.3333, 0.6667, 0.4108], ["N", 0.3333, 0.1667, 0.4108], ["N", 0.5, 0.5, 0.4108], ["N", 0.6667, 0.8333, 0.4108], ["N", 0.5, 0.0, 0.4108], ["N", 0.6667, 0.3333, 0.4108], ["N", 0.8333, 0.6667, 0.4108], ["N", 0.8333, 0.1667, 0.4108], ["Ga", 0.0, 0.5, 0.3698], ["Ga", 0.1667, 0.8333, 0.3698], ["Ga", 0.0, 0.0, 0.3698], ["Ga", 0.1667, 0.3333, 0.3698], ["Ga", 0.3333, 0.6667, 0.3698], ["Ga", 0.3333, 0.1667, 0.3698], ["Ga", 0.5, 0.5, 0.3698], ["Ga", 0.6667, 0.8333, 0.3698], ["Ga", 0.5, 0.0, 0.3698], ["Ga", 0.6667, 0.3333, 0.3698], ["Ga", 0.8333, 0.6667, 0.3698], ["Ga", 0.8333, 0.1667, 0.3698], ["N", 0.1667, 0.6667, 0.3564], ["N", 0.3333, 1.0, 0.3564], ["N", 0.1667, 0.1667, 0.3564], ["N", 0.3333, 0.5, 0.3564], ["N", 0.5, 0.8333, 0.3564], ["N", 0.5, 0.3333, 0.3564], ["N", 0.6667, 0.6667, 0.3564], ["N", 0.8333, 1.0, 0.3564], ["N", 0.6667, 0.1667, 0.3564], ["N", 0.8333, 0.5, 0.3564], ["N", 0.0, 0.8333, 0.3564], ["N", 1.0, 0.3333, 0.3564], ["H", 0.3333, 1.0, 0.3351], ["H", 0.1667, 0.1667, 0.3351], ["H", 0.3333, 0.5, 0.3351], ["H", 0.5, 0.8333, 0.3351], ["H", 0.6667, 0.6667, 0.3351], ["H", 0.6667, 0.1667, 0.3351], ["H", 0.8333, 0.5, 0.3351], ["H", 0.0, 0.8333, 0.3351], ["H", 1.0, 0.3333, 0.3351], ["Ga", 0.0049, 0.5055, 0.0006], ["Ga", 0.1657, 0.8323, 0.9996], ["Ga", 0.9987, 0.9967, 0.9975], ["Ga", 0.1618, 0.3382, 0.9982], ["Ga", 0.3305, 0.6686, 0.0003], ["Ga", 0.3378, 0.1687, 0.9988], ["Ga", 0.5035, 0.5053, 0.0057], ["Ga", 0.6679, 0.8381, 0.0004], ["Ga", 0.4985, 0.002, 0.0029], ["Ga", 0.6823, 0.3423, 0.9951], ["Ga", 0.8367, 0.6671, 0.9982], ["Ga", 0.8324, 0.1673, 0.0039], ["N", 0.1694, 0.6709, 0.0147], ["N", 0.3322, 0.0027, 0.0144], ["N", 0.1683, 0.1705, 0.0102], ["N", 0.3339, 0.5017, 0.013], ["N", 0.4994, 0.8358, 0.0148], ["N", 0.5076, 0.3379, 0.0108], ["N", 0.6716, 0.6709, 0.0132], ["N", 0.837, 0.0003, 0.014], ["N", 0.6628, 0.1717, 0.0136], ["N", 0.8346, 0.5021, 0.0139], ["N", 0.9999, 0.8335, 0.0128], ["N", 0.9997, 0.3368, 0.0147], ["Ga", 0.1667, 0.6676, 0.0546], ["Ga", 0.3324, 0.9995, 0.0546], ["Ga", 0.1661, 0.1668, 0.0528], ["Ga", 0.3317, 0.5002, 0.0545], ["Ga", 0.4997, 0.8335, 0.0548], ["Ga", 0.502, 0.3321, 0.0537], ["Ga", 0.6698, 0.6689, 0.0545], ["Ga", 0.8344, 0.9995, 0.0544], ["Ga", 0.6656, 0.1682, 0.0544], ["Ga", 0.833, 0.4999, 0.0538], ["Ga", 0.9999, 0.833, 0.0535], ["Ga", 0.0004, 0.3348, 0.0547], ["N", 0.0, 0.5, 0.0678], ["N", 0.1667, 0.8333, 0.0678], ["N", 0.0, 0.0, 0.0678], ["N", 0.1667, 0.3333, 0.0678], ["N", 0.3333, 0.6667, 0.0678], ["N", 0.3333, 0.1667, 0.0678], ["N", 0.5, 0.5, 0.0678], ["N", 0.6667, 0.8333, 0.0678], ["N", 0.5, 0.0, 0.0678], ["N", 0.6667, 0.3333, 0.0678], ["N", 0.8333, 0.6667, 0.0678], ["N", 0.8333, 0.1667, 0.0678], ["Ga", 0.0, 0.5, 0.1087], ["Ga", 0.1667, 0.8333, 0.1087], ["Ga", 0.0, 0.0, 0.1087], ["Ga", 0.1667, 0.3333, 0.1087], ["Ga", 0.3333, 0.6667, 0.1087], ["Ga", 0.3333, 0.1667, 0.1087], ["Ga", 0.5, 0.5, 0.1087], ["Ga", 0.6667, 0.8333, 0.1087], ["Ga", 0.5, 0.0, 0.1087], ["Ga", 0.6667, 0.3333, 0.1087], ["Ga", 0.8333, 0.6667, 0.1087], ["Ga", 0.8333, 0.1667, 0.1087], ["N", 0.1667, 0.6667, 0.1221], ["N", 0.3333, 1.0, 0.1221], ["N", 0.1667, 0.1667, 0.1221], ["N", 0.3333, 0.5, 0.1221], ["N", 0.5, 0.8333, 0.1221], ["N", 0.5, 0.3333, 0.1221], ["N", 0.6667, 0.6667, 0.1221], ["N", 0.8333, 1.0, 0.1221], ["N", 0.6667, 0.1667, 0.1221], ["N", 0.8333, 0.5, 0.1221], ["N", 0.0, 0.8333, 0.1221], ["N", 1.0, 0.3333, 0.1221], ["Ga", 0.1667, 0.6667, 0.1631], ["Ga", 0.3333, 1.0, 0.1631], ["Ga", 0.1667, 0.1667, 0.1631], ["Ga", 0.3333, 0.5, 0.1631], ["Ga", 0.5, 0.8333, 0.1631], ["Ga", 0.5, 0.3333, 0.1631], ["Ga", 0.6667, 0.6667, 0.1631], ["Ga", 0.8333, 1.0, 0.1631], ["Ga", 0.6667, 0.1667, 0.1631], ["Ga", 0.8333, 0.5, 0.1631], ["Ga", 0.0, 0.8333, 0.1631], ["Ga", 1.0, 0.3333, 0.1631], ["N", 0.0, 0.5, 0.1765], ["N", 0.1667, 0.8333, 0.1765], ["N", 0.0, 0.0, 0.1765], ["N", 0.1667, 0.3333, 0.1765], ["N", 0.3333, 0.6667, 0.1765], ["N", 0.3333, 0.1667, 0.1765], ["N", 0.5, 0.5, 0.1765], ["N", 0.6667, 0.8333, 0.1765], ["N", 0.5, 0.0, 0.1765], ["N", 0.6667, 0.3333, 0.1765], ["N", 0.8333, 0.6667, 0.1765], ["N", 0.8333, 0.1667, 0.1765], ["Ga", 0.0, 0.5, 0.2174], ["Ga", 0.1667, 0.8333, 0.2174], ["Ga", 0.0, 0.0, 0.2174], ["Ga", 0.1667, 0.3333, 0.2174], ["Ga", 0.3333, 0.6667, 0.2174], ["Ga", 0.3333, 0.1667, 0.2174], ["Ga", 0.5, 0.5, 0.2174], ["Ga", 0.6667, 0.8333, 0.2174], ["Ga", 0.5, 0.0, 0.2174], ["Ga", 0.6667, 0.3333, 0.2174], ["Ga", 0.8333, 0.6667, 0.2174], ["Ga", 0.8333, 0.1667, 0.2174], ["N", 0.1667, 0.6667, 0.2308], ["N", 0.3333, 1.0, 0.2308], ["N", 0.1667, 0.1667, 0.2308], ["N", 0.3333, 0.5, 0.2308], ["N", 0.5, 0.8333, 0.2308], ["N", 0.5, 0.3333, 0.2308], ["N", 0.6667, 0.6667, 0.2308], ["N", 0.8333, 1.0, 0.2308], ["N", 0.6667, 0.1667, 0.2308], ["N", 0.8333, 0.5, 0.2308], ["N", 0.0, 0.8333, 0.2308], ["N", 1.0, 0.3333, 0.2308], ["H", 0.3333, 1.0, 0.2522], ["H", 0.1667, 0.1667, 0.2522], ["H", 0.3333, 0.5, 0.2522], ["H", 0.5, 0.8333, 0.2522], ["H", 0.6667, 0.6667, 0.2522], ["H", 0.6667, 0.1667, 0.2522], ["H", 0.8333, 0.5, 0.2522], ["H", 0.0, 0.8333, 0.2522], ["H", 1.0, 0.3333, 0.2522], ["O", 0.1237, 0.8993, 0.6283], ["O", 0.4328, 0.0093, 0.7672], ["N", 0.7459, 0.3681, 0.9548], ["O", 0.0602, 0.0595, 0.8485], ["O", 0.9367, 0.1062, 0.7022], ["O", 0.915, 0.5196, 0.7929], ["Si", 0.8861, 0.5442, 0.9475], ["Si", 0.2811, 0.9416, 0.884], ["O", 0.1069, 0.0464, 0.6719], ["O", 0.7416, 0.7579, 0.6212], ["O", 0.9205, 0.5504, 0.8608], ["O", 0.5256, 0.5237, 0.8226], ["Si", 0.3571, 0.4281, 0.8233], ["Si", 0.9752, 0.0339, 0.9316], ["O", 0.7178, 0.5558, 0.7699], ["O", 0.527, 0.8505, 0.9199], ["O", 0.2386, 0.3448, 0.7591], ["Si", 0.6387, 0.451, 0.7445], ["N", 0.8505, 0.3023, 0.8278], ["O", 0.9374, 0.6428, 0.6285], ["O", 0.7241, 0.5836, 0.6639], ["O", 0.3793, 0.6584, 0.6227], ["O", 0.528, 0.5049, 0.6253], ["Si", 0.6692, 0.5468, 0.8359], ["O", 0.8493, 0.0627, 0.8111], ["O", 0.3638, 0.7458, 0.8359], ["O", 0.8149, 0.8633, 0.8621], ["O", 0.3761, 0.1547, 0.9611], ["O", 0.4321, 0.8096, 0.6677], ["O", 0.2927, 0.065, 0.8639], ["Si", 0.678, 0.7427, 0.8776], ["Si", 0.2279, 0.1637, 0.8533], ["Si", 0.035, 0.6353, 0.8855], ["Si", 0.3244, 0.3082, 0.7352], ["O", 0.9804, 0.7788, 0.776], ["Si", 0.3012, 0.6743, 0.6491], ["O", 0.0612, 0.7573, 0.6802], ["O", 0.8241, 0.6385, 0.9602], ["Ba", 0.0517, 0.0609, 0.7842], ["O", 0.6104, 0.2942, 0.7517], ["O", 0.0181, 0.561, 0.9647], ["Si", 0.5555, 0.9712, 0.6533], ["O", 0.8052, 0.1542, 0.9672], ["Si", 0.6752, 0.8568, 0.93], ["O", 0.7204, 0.368, 0.6245], ["O", 0.6738, 0.6026, 0.8672], ["Si", 0.5892, 0.8163, 0.6869], ["O", 0.1885, 0.8753, 0.9623], ["Si", 0.6378, 0.6331, 0.6441], ["O", 0.0457, 0.3726, 0.7827], ["N", 0.2896, 0.2595, 0.8248], ["Si", 0.8631, 0.6346, 0.7882], ["Si", 0.8633, 0.4761, 0.6391], ["O", 0.3281, 0.0074, 0.9158], ["Si", 0.9367, 0.0149, 0.8714], ["N", 0.6939, 0.976, 0.6702], ["Si", 0.2336, 0.5985, 0.8479], ["O", 0.6832, 0.1459, 0.9181], ["O", 0.2519, 0.606, 0.7569], ["Si", 0.5834, 0.1768, 0.6923], ["O", 0.2034, 0.4373, 0.9089], ["O", 0.5671, 0.973, 0.6203], ["O", 0.007, 0.0497, 0.6227], ["O", 0.6964, 0.7482, 0.9112], ["Ba", 0.1316, 0.8144, 0.7324], ["O", 0.2495, 0.2583, 0.8813], ["O", 0.1111, 0.5331, 0.8255], ["Si", 0.3286, 0.9987, 0.9497], ["Si", 0.7888, 0.2456, 0.9436], ["O", 0.1469, 0.4027, 0.9642], ["Si", 0.4946, 0.8688, 0.855], ["O", 0.1909, 0.5258, 0.6641], ["O", 0.0924, 0.1951, 0.9349], ["O", 0.3114, 0.5066, 0.8009], ["O", 0.3309, 0.6964, 0.9626], ["O", 0.5972, 0.3259, 0.6855], ["Si", 0.4723, 0.8257, 0.9521], ["O", 0.9895, 0.4487, 0.6263], ["O", 0.9741, 0.9568, 0.96], ["Si", 0.8181, 0.2075, 0.8953], ["O", 0.1648, 0.6073, 0.8773], ["Si", 0.0788, 0.7612, 0.6484], ["O", 0.7389, 0.1955, 0.6983], ["O", 0.3009, 0.4902, 0.8552], ["O", 0.2896, 0.1616, 0.6263], ["O", 0.3385, 0.1802, 0.7513], ["O", 0.1234, 0.807, 0.884], ["Si", 0.7332, 0.4794, 0.6864], ["Ba", 0.537, 0.3092, 0.9074], ["Si", 0.2116, 0.4645, 0.7724], ["O", 0.9431, 0.5849, 0.9145], ["O", 0.5174, 0.0846, 0.6639], ["N", 0.6186, 0.8226, 0.9634], ["O", 0.4614, 0.9707, 0.9614], ["Si", 0.3103, 0.4224, 0.8887], ["O", 0.4703, 0.0954, 0.7162], ["Si", 0.7947, 0.1207, 0.8349], ["O", 0.6681, 0.4, 0.8403], ["Si", 0.0755, 0.3849, 0.6468], ["O", 0.7543, 0.5258, 0.7186], ["O", 0.407, 0.9152, 0.8751], ["Si", 0.8332, 0.1341, 0.684], ["Si", 0.0944, 0.3429, 0.9331], ["O", 0.8164, 0.0056, 0.9259], ["O", 0.5734, 0.6903, 0.6674], ["O", 0.7553, 0.2953, 0.8783], ["Si", 0.0934, 0.1082, 0.7036], ["O", 0.064, 0.9962, 0.7278], ["N", 0.9335, 0.3101, 0.9214], ["Si", 0.9771, 0.4266, 0.806], ["O", 0.2079, 0.739, 0.6371], ["O", 0.4606, 0.484, 0.9006], ["Ba", 0.4891, 0.8131, 0.7697], ["O", 0.5698, 0.8067, 0.7188], ["Si", 0.1373, 0.0564, 0.6395], ["Si", 0.8042, 0.3919, 0.8507], ["O", 0.8026, 0.655, 0.8181], ["O", 0.4909, 0.439, 0.7358], ["O", 0.863, 0.4663, 0.6725], ["N", 0.8624, 0.1248, 0.8701], ["O", 0.156, 0.3439, 0.6249], ["O", 0.6183, 0.0075, 0.8394], ["N", 0.2346, 0.2654, 0.7061], ["Si", 0.4632, 0.1414, 0.7492], ["O", 0.9401, 0.2569, 0.6613], ["O", 0.0051, 0.9951, 0.9004], ["O", 0.5543, 0.774, 0.8685]]}, "definitions": "The barrier for holes is the channel's valence edge less the insulator's, and that for electrons is the insulator's conduction edge less the channel's. By our own rule, the glass's valence edge passes over one filled level for every 20 anions, which in oxides usually puts it 0.2 to 0.7 eV under the highest, and with nitrogen can put it further. Its conduction edge passes over up to as many empty levels that are spread over fewer than ten atoms.", "run_times": ["r²SCAN and HSE06 on the channel's crystal (4 atoms): 11 s on 16 vCPUs (Intel Xeon).", "melt, quench and vibrations of the glass with PET-MAD, 6 runs (115 atoms): 1,349 to 2,740 s each on 4 vCPUs (AMD EPYC, Intel Xeon).", "r²SCAN relaxation of the glass in the DFT code, 6 runs (115 atoms): 161 to 673 s each on 16 vCPUs (Intel Xeon).", "levels of the glass in the DFT code, once with HSE06 and twice with dielectric-dependent PBE0, 6 runs (115 atoms): 286 to 429 s each on 16 vCPUs (Intel Xeon).", "melt and quench of the insulator on the channel with PET-MAD, 10 runs (295 atoms): 573 to 3,715 s each on 16 vCPUs (AMD EPYC, Intel Xeon).", "r²SCAN relaxation of the stack in the DFT code, 10 runs (385 atoms): 445 to 1,154 s each on 16 vCPUs (Intel Xeon)."]}